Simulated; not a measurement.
{"formula": "K2CuTe2", "space_group": "C2/m", "property": "optical response and colour of a metal", "method": {"name": "r²SCAN+rVV10", "program": "dft", "known_error": "In our tests on 21 metals, its reflectance near 633 nm missed the measured one by 4 percentage points in the median, but by 19 to 28 in copper, TiN and AuAl₂, and in an earlier test by 38 in VN."}, "notes": ["The spectrum is that of independent particles, without local fields or spin–orbit coupling. The free electrons' damping isn't calculated, but taken as 0.1 eV. The transitions between bands are smeared by 0.1 eV, and their lifetimes, which would smooth peaks and dips, are left out.", "A reflectance is a flat surface's at normal incidence, and the colour is that of its mirror reflection in daylight. They and ε are means over polarisations. The film is free-standing and has that mean ε, and the sunlight is AM1.5G. The sphere is far smaller than the wavelength, and a value for a range is a mean over photon energy. The dip is the lowest clear local minimum from 390 to 750 nm, and its place is only rough.", "The lowest plasmon is taken as the first energy at which ε₁ rises through zero with an ε₂ under 2, or under 5 if that zero is sharp. The strongest peak of energy loss can lie far higher."], "caution": "Some of these results are doubtful; see the notes after them.", "structure": {"cell": {"a": 12.937, "b": 4.24, "c": 12.72, "beta": 109.59}, "sites": [["K", "4i", 0.0783, 0, 0.4037], ["K", "4i", 0.3313, 0, 0.8701], ["Cu", "4i", 0.4007, 0, 0.1959], ["Te", "4i", 0.0618, 0, 0.8879], ["Te", "4i", 0.3317, 0, 0.3534]], "relaxed_in": "r²SCAN+rVV10", "starting_structure": "a calculated one from the Alexandria database"}, "values": {"unscreened_plasma_energy_of_free_electrons_eV": 2.24, "least_unscreened_plasma_energy_over_polarisations_eV": 0.18, "polarisation_of_plasmon_and_onset": "in the direction in which the crystal conducts best", "lowest_plasmon_eV": 1.83, "interband_onset_eV": null, "width_of_clear_window_above_plasmon_eV": 1.38, "reflectance_percent": {"450 nm": 13, "550 nm": 6, "633 nm": 25, "650 nm": 29}, "permittivity_at_633_nm": {"ε1": 1.6, "ε2": 0.25}, "dip_in_reflectance": {"wavelength_nm": 570, "reflectance_percent": 6}, "interband_ε2": {"0.5 eV": 8.8, "0.75 eV": 14, "1 eV": 6.4, "1.25 eV": 10, "1.5 eV": 1.5, "2 eV": 0.17, "3 eV": 0.24, "5 eV": 5.2}, "colour_CIELAB": {"L*": 36, "a*": 26, "b*": -10, "C*": 28}, "sunlight_absorbed_by_an_opaque_piece_percent": 64, "daylight_through_a_10_nm_film_percent": 97, "width_of_hyperbolic_range_eV": 0.84, "absorption_of_a_small_sphere_in_water_um2_per_um3": {"400 to 700 nm": 4.4, "700 to 1350 nm": 22}, "mean_interband_ε2_from_800_to_2500_nm": 8.5}, "ground_state": {"method": "r²SCAN+rVV10", "program": "dft", "energy_above_hull_meV_per_atom": 45, "magnetic_order": "none"}, "notes_on_the_results": {"notes": ["The free electrons' plasma energy is 2.24 eV (3.8 along b, 0.7 at 23° from c and 0.2 at 42° from a). The plasmon is given for light polarised in the direction in which the crystal conducts best. With the transitions between bands, the lowest plasmon lies at 1.83 eV, where that polarisation's ε₁ rises through zero and ε₂, with the free electrons' part, is 0.31.", "Up to 8 eV, the mean ε₂ of the transitions between bands has local peaks of 15 at 0.8 eV and 6.5 at 4.8 eV. For light polarised in the direction in which the crystal conducts best, the ε₂ of the transitions between bands is already over 1 at 0.3 eV, the lowest energy that is looked at, so no onset is given. But it falls under 1 higher up. Counting only energies below 5 eV, it stays there longest from 1.39 eV, and that stretch ends at 3.22 eV. It stays under 1 from the plasmon up to 3.22 eV, which is a clear window of 1.38 eV.", "At 633 nm, by axis, ε is −0.80 + 0.45i at 22° from c, 0.77 + 0.25i along b and 4.7 + 0.05i at 42° from a. Depending on the polarisation, the reflectance runs from 1 to 60%, a contrast of 59 points.", "Between 0.5 and 5 eV, a small sphere of it in water absorbs with its most prominent peak at 1.75 eV, where its cross-section for each volume is 86 μm² per μm³ and ε is −3.6 + 0.75i for the polarisation that absorbs most. The sphere's plasmon needs ε₁ near −3.5 and a small ε₂.", "From 1.15 eV to 1.99 eV the crystal is hyperbolic: ε₁ is negative for one polarisation and positive for another, and in both larger in size than ε₂. The loss matters least at 1.68 eV, where ε is −5.0 + 0.97i at 22° from c and 4.6 + 0.04i at 41° from a. Its lower end is set by the positive ε₁, and just beyond it ε is 4.2 + 12i along a. Its upper end is set by the negative ε₁, and just beyond it ε is −0.39 + 0.41i at 22° from c. The next widest such range is from 0.30 to 1.01 eV.", "r²SCAN+rVV10 puts the filled d bands of Cu too high, so any transitions from them begin too low, in a true metal by some tenths of an eV. Its free electrons move almost only along one direction. Such a metal often opens a gap by a Peierls distortion, which needs a larger cell or less symmetry than the relaxation allows."]}, "run_times": {"this_property": ["r²SCAN+rVV10 single point with independent-particle optics (10 atoms, 180 k-points, 158 bands, k·p interpolation between the k-points): 49 s on 16 vCPUs (Intel Xeon)."]}}